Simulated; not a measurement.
{"step": "AlH(CH3)2Cl* + RuCl(CO)3* → Ru(CH3)Cl(CO)3* + AlH(CH3)Cl*", "face": "RuAl(110)", "about": "Part of a network of reactions for the thermal atomic layer deposition of RuAl on itself. The slab was cut from the crystal at rev-vdW-DF2's lattice (a = 2.993 Å), and is 6.3 Å thick, with its lowest 50% of atoms held and Al and Ru outermost. In rev-vdW-DF2 its surface energy is 42% above that of the lowest face that was tried, (100), at chemical potentials midway between those of the film's equilibria with its two neighbouring solids. In rev-vdW-DF2's tests of this slab with Cl, CO and an adatom, a finer k-mesh than the energies' moved an energy of adsorption by up to 0.007 eV (0.4%), a wider cell (where the site was the same) by 0.01 eV (0.6%), and more held layers by 0.05 eV (2.7%), where the percentages are of those energies' mean size. The clean slab has no moment in rev-vdW-DF2, but r²SCAN+rVV10 has a magnetic state that is 1 meV an atom lower, which isn't used.", "method": "Plane-wave PAW DFT in our DFT code. rev-vdW-DF2 made the structures and vibrations, from starts that learned potentials proposed, and r²SCAN+rVV10, optB88-vdW and RPBE are single points on those structures. optB88-vdW is close kin to rev-vdW-DF2, so their agreement shows little, and RPBE has no dispersion, so it binds large fragments too weakly. A star marks what is adsorbed. Each fragment is alone in its cell on a clean face, where a film that grows is crowded and rough. Energies are electronic, with no zero-point energy unless they say so. The slab is Al32Ru32, with its lowest 32 atoms held, in a cell of 1.01 nm² by 25 Å, with a dipole correction. Its k-mesh is 2×2 shifted for structures and 3×3 for energies, which are extrapolated from a Gaussian smearing of 0.2 eV. Each energy had a search for lower electronic states. rev-vdW-DF2's also tested for a magnet, and the other methods have spin only where it found one. Reactants and products are each at their lowest found, and apart, from runs that aren't among those timed here.", "search": "The learned potential PET-MAD began 36 scans and 80 guesses with the bonds half made, and refined the lowest.", "known_errors": ["Against 9 binding energies of H, O and small molecules on Ru, Rh and Ir, derived from measurements, the mean absolute error was 0.33 eV (29% of the mean size) in rev-vdW-DF2, 0.49 (43%) in r²SCAN+rVV10, 0.33 (29%) in optB88-vdW and 0.29 (25%) in RPBE. In rev-vdW-DF2, all of them were too strong. RPBE's error is mostly that of NH₃ and two alkanes, which it binds too weakly or not at all. In rev-vdW-DF2, 7 differences between them of over 0.2 eV (0.61 on average) were 25% off, and 100% had the right sign. So rev-vdW-DF2 missed our pass mark (0.2 eV and 25%, with differences under 50% off and 85% right in sign). Trends between faces are barely tested. No measured case had a halogen, a precursor or a large ligand, or was on Mo or a compound.", "In all 26 whole reactions that were checked against tabulated enthalpies (of metal halides, carbonyls and RuO₄), all four methods put the way from the gaseous precursor to the film too far uphill, by a mean 1.6 to 1.9 eV a molecule (47% to 57% of the mean size). Their spread doesn't show this error, and how it's shared among the steps is unknown.", "A random 162 steps were searched again on PET-MAD alone, about three times as hard and from another seed. In rev-vdW-DF2 its top was over 0.1 eV lower (about 14% of a typical barrier) in 24, and that much higher in 11. Only 10 of the lower ones were converged saddles that lead to the products, and those were at most 0.5 eV lower.", "As a test of the program alone, VASP made r²SCAN+rVV10 single points on the same structures for 1099 steps of smaller fragments without spin. Its barriers differed from our DFT code's by a mean 0.004 eV (0.6% of their mean size), and by at most 0.03."], "outcome": "Its barrier is unknown, which doesn't show that the step is slow. The search with the potential found no path from these reactants to these products.", "reaction_energy_eV": {"rev-vdW-DF2": -0.66, "r²SCAN+rVV10": -0.62, "optB88-vdW": -0.7, "RPBE": -0.85, "range": "0.23 eV, 33% of their mean size (0.08 eV without RPBE)", "signs": "agree"}, "run_times": ["a search for a fragment's poses with the learned potential PET-MAD (123 atoms): 735 s on 16 vCPUs (AMD EPYC).", "a search for a step's saddles with the learned potential PET-MAD (131 atoms): 2,407 s on 16 vCPUs (AMD EPYC)."]}